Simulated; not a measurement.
{"formula": "Sr5Au3", "space_group": "I4/mcm", "property": "orbital make-up of the electronic states", "method": {"name": "r²SCAN, with Löwdin's projections of the states", "program": "our DFT code", "known_error": "In our tests on 61 crystals, our DFT code and VASP agreed within 0.05 eV on a centre and 1 point on a share nine times in ten, but another choice of orbitals often changes a share by 10 to 60% of itself, and typically moves a centre by 0.1 eV, or by 0.3 for an early metal's d and 0.7 for a metal's p."}, "notes": ["Our DFT code projects the states on free atoms' orbitals, made orthogonal by Löwdin's method, and our own script averages over energy, so counts and shares are approximate.", "A shell's centre is the mean energy of the middle 80% of its filled states, over all its element's atoms, and its marks are the means around their 10% and 90% points. Its count includes its share of the bonds, so a formally empty shell has one too.", "Energies are from the Fermi level, and states are counted down to −12 eV. A shell may have gaps between its marks, so its centre is a mean and needn't be a level. Weight in a distant band can pull a mark far out, and the centre too.", "Densities of states are of both spins, and are converged to about 5%, except beside narrow peaks and in dips. Those at the Fermi level are averaged over about 0.1 eV, so beside a steep edge they take in its tail.", "The rest of the states lies in shells that aren't named, such as most elements' outer s, or in no orbital, as between the atoms. Most metals' empty p shells aren't projected on, so their neighbours' counts and shares take in part of that weight.", "The empty d shell of Sr is projected on for the shares, and not for the counts.", "The d shell of Sr is wide enough to take in part of the neighbours' states, so its weight at the Fermi level can be too high.", "These states are calculated without spin–orbit coupling, which would split Au 5d."], "structure": {"cell": {"a": 8.246, "c": 15.692}, "sites": [["Sr", "4c", 0, 0, 0], ["Sr", "16l", 0.1716, 0.6716, 0.1428], ["Au", "4a", 0, 0, 0.25], ["Au", "8h", 0.3756, 0.8756, 0]], "relaxed_in": "r²SCAN", "starting_structure": "a calculated one from the Alexandria database"}, "values": {"filled_shells": {"Au 5d": {"electrons_per_atom": 9.9, "centre_eV": -4.66, "lower_mark_eV": -5.3, "upper_mark_eV": -4.3}}, "states_at_the_fermi_level_per_eV_per_atom": 0.56, "mean_states_per_eV_per_atom_in_ranges_from_the_fermi_level": {"−1.5 to 0 eV": 0.45, "−0.3 to 0 eV": 0.51, "0 to 0.3 eV": 0.63, "0 to 1.5 eV": 0.93}, "shares_at_the_fermi_level_percent": {"Sr 4d": 64, "Au 5d": 3, "the rest": 33}, "states_at_the_fermi_level_per_eV_per_atom_of_its_element": {"Sr 4d": 0.58, "Au 5d": 0.039}}, "ground_state": {"method": "r²SCAN", "program": "our DFT code", "energy_above_hull_meV_per_atom": 11, "magnetic_order": "none"}, "notes_on_the_results": {"notes": ["Within 1.5 eV of the Fermi level the density of states, per eV and atom and averaged over about 0.1 eV, is highest (1.57) at +1.10 eV. It stays above half of that from +0.33 to +1.23 eV. Within 1.5 eV of the Fermi level it is lowest (0.17) at +1.40 eV."]}, "run_times": {"this_property": ["Our DFT code, r²SCAN single point with density of states, 2 runs (16 atoms, 5×5×5 k-mesh, 9×9×9 k-mesh for the density of states): 38 to 48 s each on 16 vCPUs (AMD EPYC).", "Of these, the runs added for the analysis of the shells (methods run: r²SCAN) used 10 vCPU-minutes.", "Of these, the runs added for the analysis of the Fermi level (methods run: r²SCAN) used 13 vCPU-minutes.", "A calculation may also rest on runs that weren't added for it."]}}